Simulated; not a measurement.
{"fragment": "SiH2SiH2", "formula": "Si2H4", "face": "Mo(111)", "about": "Part of a network of reactions for the thermal atomic layer deposition of Mo on itself. The slab was cut from the crystal at rev-vdW-DF2's lattice (a = 3.149 Å), and is 9.7 Å thick, with its lowest 50% of atoms held. In rev-vdW-DF2 its surface energy is 8% above that of the lowest face that was tried, (110). In rev-vdW-DF2's tests of this slab with Cl, CO and an adatom, a finer k-mesh than the energies' moved an energy of adsorption by up to 0.03 eV (1.5%), a wider cell (where the site was the same) by 0.010 eV (0.6%), and more held layers by 0.06 eV (3.7%), where the percentages are of those energies' mean size.", "method": "Plane-wave PAW DFT. rev-vdW-DF2 made the structures and vibrations, from starts that learned potentials proposed, and r²SCAN+rVV10, optB88-vdW and RPBE are single points on those structures. optB88-vdW is close kin to rev-vdW-DF2, so their agreement shows little, and RPBE has no dispersion, so it binds large fragments too weakly. A star marks what is adsorbed. Each fragment is alone in its cell on a clean face, where a film that grows is crowded and rough. Energies are electronic, with no zero-point energy unless they say so. The slab is Mo84, with its lowest 42 atoms held, in a cell of 1.20 nm² by 25 Å, with a dipole correction. Its k-mesh is 2×2 shifted for structures and 3×3 shifted for energies, which are extrapolated from a Gaussian smearing of 0.2 eV. Each energy had a search for lower electronic states. rev-vdW-DF2's also tested for a magnet, and the other methods have spin only where it found one. Free molecules and solids were relaxed in rev-vdW-DF2 too, in cells and meshes of their own, and each method has one cutoff for them and the slab. Atoms count as bonded within 1.22 times the sum of their covalent radii plus 0.1 Å, and hollows of different stacking aren't told apart. Wavenumbers are with the slab held still, so by the reduced mass the stretch of a bond to one of its atoms is too low, by up to about half where that atom is much the lighter.", "search": "The learned potential PET-MAD relaxed 40 starts, which were made by docking it at random sites. It then tried 16 changes to the lowest. Another learned potential relaxed 96 more starts. DFT relaxed 2 of the proposed structures.", "known_errors": ["Against 9 binding energies of H, O and small molecules on Ru, Rh and Ir, derived from measurements, the mean absolute error was 0.33 eV (29% of the mean size) in rev-vdW-DF2, 0.49 (43%) in r²SCAN+rVV10, 0.33 (29%) in optB88-vdW and 0.29 (25%) in RPBE. In rev-vdW-DF2, all of them were too strong. RPBE's error is mostly that of NH₃ and two alkanes, which it binds too weakly or not at all. In rev-vdW-DF2, 7 differences between them of over 0.2 eV (0.61 on average) were 25% off, and 100% had the right sign. So rev-vdW-DF2 missed our pass mark (0.2 eV and 25%, with differences under 50% off and 85% right in sign). Trends between faces are barely tested. No measured case had a halogen, a precursor or a large ligand, or was on Mo or a compound.", "A random 75 early fragments were searched again, about three times as hard and from another seed. In rev-vdW-DF2 that found a state over 0.1 eV lower (3% of a mean formation energy) in 6 of them, by at most 0.8 eV. The larger ones among them had had about 50 to 65 starts on PET-MAD, where later ones have 112."], "first_starts_that_became_something_else_on_PET-MAD": {"SiH2SiH* + H*": 11, "SiHSiH* + 2 H*": 10, "SiH2Si* + 2 H*": 5, "SiH2* + 2 H* + Si*": 4, "others": 7}, "formation_energy_eV": {"reaction": "2 SiH4(g) → SiH2SiH2* + 2 H2(g)", "rev-vdW-DF2": -3.17, "r²SCAN+rVV10": -3.49, "optB88-vdW": -2.95, "RPBE": -2.38, "range": "1.11 eV, 37% of their mean size (0.54 eV without RPBE)", "signs": "agree"}, "in_rev-vdW-DF2": {"bonded": "Si to 3 Mo (×2); H to 1 Mo (×2)", "bonds_to_the_slab_Å": {"Si1–Mo(s)": [2.55, 2.69, 2.74], "H2–Mo(s)": [1.94], "Si4–Mo(s)": [2.56, 2.68, 2.73], "H5–Mo(s)": [1.94]}, "own_bonds_Å": {"Si1–H2": 1.62, "Si1–H3": 1.51, "Si1–Si4": 2.5, "Si4–H5": 1.62, "Si4–H6": 1.51}, "bader_charge_e": -0.73, "bader_charges_e": {"Si1": 0.87, "H2": -0.6, "H3": -0.64, "Si4": 0.86, "H5": -0.59, "H6": -0.64}, "work_function_eV": {"clean": 4.27, "with_it": 4.43}, "d_band_centre_of_the_bonded_atoms_when_clean_eV": -0.14, "largest_move_of_a_slab_atom_Å": 0.12, "wavenumbers_cm-1": "119 168 198 255 290 301 381 405 520 561 654 674 1189 1209 1434 1449 2060 2067", "poses_and_their_eV_above_it_on_the_structures_mesh": [["Si to 3 Mo (×2); H to 1 Mo (×2)", 0.0], ["Si to 2 Mo; H to 2 Mo; H to 1 Mo (×3); Si to 7 Mo", 0.43]], "structure_Å": "Si1 0.00 0.00 1.61; H2 1.06 1.22 1.70; H3 -0.57 0.10 3.00; Si4 1.89 -1.63 1.60; H5 2.94 -0.40 1.70; H6 2.07 -2.17 3.00; Mo(s) -1.12 0.22 -0.68; Mo(s) 0.62 2.18 0.08; Mo(s) -0.23 -2.19 0.07; Mo(s) 2.27 -2.72 -0.67; Mo(s) 3.96 -0.70 0.08"}, "run_times": ["a search for a fragment's poses with the learned potential PET-MAD (90 atoms): 280 s on 16 vCPUs (Intel Xeon).", "relaxations with a learned potential, and not DFT (90 atoms): 18 s on one shared H100.", "rev-vdW-DF2 relaxation of a slab, 3 runs (84 to 90 atoms): 71 to 115 s each on 16 vCPUs (AMD EPYC, Intel Xeon).", "rev-vdW-DF2 single point on a slab, with a search for lower electronic states, 3 runs (84 to 90 atoms): 55 to 929 s each on 16 vCPUs (AMD EPYC, Intel Xeon).", "r²SCAN+rVV10 single point on a slab, with a search for lower electronic states, 2 runs (84 to 90 atoms): 183 to 380 s each on 16 vCPUs (AMD EPYC, Intel Xeon).", "optB88-vdW single point on a slab, with a search for lower electronic states, 2 runs (84 to 90 atoms): 81 to 147 s each on 16 vCPUs (Intel Xeon).", "RPBE single point on a slab, with a search for lower electronic states, 2 runs (84 to 90 atoms): 168 to 244 s each on 16 vCPUs (Intel Xeon).", "rev-vdW-DF2 force constants of an adsorbate by finite differences in the DFT code (90 atoms): 1,103 s on 16 vCPUs (Intel Xeon)."]}